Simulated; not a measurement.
{"material": "amorphous Zr₄₃Ta₃₇Hf₁₃Si₇ oxide", "nominal_atomic_percent": {"Hf": 4.08, "O": 68.6, "Si": 2.2, "Ta": 11.62, "Zr": 13.5}, "how_its_cells_were_made": "The learned potential PET-MAD-S 1.6 cooled 6 melts of about 102 atoms (starting temperature 4200 to 4500 K) at 93 to 99 K/ps, with its pressure corrected to DFT's, to 45% of their starting temperature, and then to 300 K in a few ps. VASP, in r²SCAN+rVV10 without spin, then relaxed each glass's atoms and volume at 0 K. Springs kept the hot anions from pairing. So fast a quench leaves more disorder than a real glass has, and the composition may really crystallise or unmix.", "cell": "Number 1 of 6. One cell's values scatter about the glass's.", "atoms_in_the_cell": {"Hf": 4, "O": 70, "Si": 2, "Ta": 12, "Zr": 14}, "structure": {"method": "A learned potential's quench, last relaxed in r²SCAN+rVV10 by our DFT code.", "cubic_cell_side_angstrom": 10.905, "positions_angstrom": {"Hf": [[6.73, 6.28, 8.59], [0.66, 3.1, 9.74], [9.83, 7.04, 9.56], [5.39, 1.5, 0.23]], "O": [[4.46, 0.22, 1.52], [2.31, 7.58, 4.86], [3.35, 8.75, 0.04], [5.29, 8.75, 8.82], [1.62, 9.95, 9.71], [6.74, 2.11, 1.46], [4.27, 0.24, 9.39], [5.4, 3.76, 6.25], [10.9, 5.84, 6.07], [4.66, 7.01, 1.66], [7.38, 9.88, 7.0], [7.03, 3.95, 4.18], [8.44, 10.21, 9.57], [1.29, 5.77, 3.06], [4.67, 0.6, 4.33], [6.95, 8.34, 1.54], [9.75, 3.7, 5.34], [10.41, 8.72, 8.49], [9.36, 8.68, 3.39], [10.39, 9.62, 0.3], [6.65, 1.57, 9.41], [10.79, 10.73, 3.18], [8.68, 5.01, 1.56], [1.8, 10.77, 1.52], [6.15, 4.29, 8.66], [2.54, 5.79, 0.35], [5.71, 0.82, 7.09], [4.31, 2.56, 8.33], [0.47, 1.52, 5.4], [5.3, 6.29, 7.02], [6.21, 4.84, 1.81], [2.76, 5.66, 6.9], [3.4, 4.73, 2.27], [7.63, 5.49, 6.49], [2.15, 10.21, 4.44], [6.33, 10.13, 10.86], [8.06, 2.88, 7.19], [0.22, 3.54, 2.7], [0.11, 5.82, 8.5], [2.8, 7.82, 8.03], [8.58, 5.43, 8.99], [8.83, 7.45, 0.38], [9.72, 6.21, 3.84], [0.81, 7.48, 10.43], [0.31, 4.7, 0.02], [8.35, 10.77, 1.54], [10.61, 1.45, 10.75], [7.27, 6.71, 3.59], [9.79, 0.13, 7.56], [6.43, 6.32, 10.63], [4.77, 8.78, 5.93], [1.55, 8.16, 2.27], [10.42, 3.1, 8.05], [9.25, 1.88, 2.71], [1.69, 3.86, 4.97], [3.02, 10.28, 7.38], [2.94, 1.91, 6.1], [6.96, 9.86, 3.87], [1.75, 2.71, 0.79], [8.31, 0.85, 5.22], [3.97, 9.07, 3.0], [4.53, 6.2, 4.63], [2.19, 1.74, 3.43], [10.56, 9.26, 5.79], [8.48, 7.81, 5.71], [8.15, 7.77, 8.38], [1.47, 1.38, 8.67], [4.17, 5.86, 9.39], [2.24, 4.1, 8.97], [4.54, 3.22, 0.08]], "Si": [[8.66, 7.4, 4.15], [1.83, 2.27, 4.95]], "Ta": [[8.22, 9.4, 0.42], [6.35, 2.59, 7.77], [3.1, 1.18, 7.82], [1.54, 4.47, 1.53], [3.64, 7.26, 6.19], [9.15, 9.06, 7.06], [3.33, 0.06, 3.19], [1.33, 9.1, 0.64], [0.1, 4.92, 4.48], [3.47, 9.32, 9.04], [6.23, 5.2, 5.28], [7.34, 6.32, 1.49]], "Zr": [[5.94, 10.33, 5.42], [7.85, 3.36, 2.43], [4.06, 4.54, 7.88], [0.32, 1.53, 1.99], [10.66, 10.79, 9.38], [0.65, 9.03, 4.11], [5.03, 9.01, 1.32], [1.97, 6.16, 9.3], [3.17, 6.73, 3.05], [6.47, 10.44, 8.76], [4.57, 5.16, 0.47], [9.66, 1.78, 6.31], [9.58, 4.79, 7.27], [8.75, 10.79, 3.51]]}}, "density": {"method": "The volume that VASP's r²SCAN+rVV10 gave after the learned potential's quench.", "known_error": "It was 4% from the measured density (root mean square) in 45 oxide glasses and dense films.", "g_per_cm3": 6.84}, "thermal_conductivity": {"method": "Calculated by the harmonic theory of Allen and Feldman, in r²SCAN+rVV10 without spin, by our plane-wave PAW DFT code. That relaxed the cell's atoms again at its volume, to 0.003 eV/Å, and found its force constants by perturbation theory, at 500 eV and Γ. They were interpolated to 4×4×4 wavevectors, with the long-ranged forces of the Born charges. A mode's diffusivity sums its couplings to the others by the heat flux, and we gave that sum's delta function a Gaussian's standard deviation of 1.1 meV, which is four spacings of the lower half of the modes. The modes have Bose–Einstein statistics, and the structure is frozen at every temperature. Anharmonicity, the long free paths of sound waves, any electrons' heat and a film's interfaces are left out.", "known_error": "It usually reads low, and it failed its check on films. For about 55 bulk oxide glasses at room temperature, it gave a median 0.8 of the measured value, and 0.65 to 1.1 for eight in ten. About a quarter of those were measured as diffusivities, which we multiplied by our own heat capacities. For 19 oxide and nitride films the median was 0.8 too, but that range was 0.5 to 1.6, and it predicted the changes between one laboratory's films no better than assuming none. In–Zn and In–Ga–Zn oxides read 0.45 to 0.75, and no oxide of Hf or Zr could be checked. Other temperatures are nearly unchecked, and the cold values can be much lower still, as Si₃N₄'s was at 100 K.", "at_300_k_w_per_m_k": 0.823, "along_x_y_and_z_at_300_k_w_per_m_k": [0.81, 0.825, 0.836], "by_temperature_w_per_m_k": {"100 K": 0.404, "150 K": 0.562, "200 K": 0.678, "250 K": 0.762, "300 K": 0.823, "400 K": 0.9, "500 K": 0.943, "600 K": 0.969}}, "dielectric_response": {"method": "Perturbation theory in r²SCAN+rVV10 by our DFT code, on a shifted 2×2×2 mesh, with the ions' part from the harmonic modes at Γ. One soft mode can dominate that part in a cell.", "known_error": "These weren't themselves checked against measurements. In 356 oxide cells both constants were a median 2% above those of a method in VASP, whose static constant erred by about 25% against measured oxides. That one was 1.6 to 1.8 times too high for five of nine films with much La or Zr, and only 0.4 to 0.6 of the four highest measured constants, those of Nb₂O₅, SrTa₂O₆, LaLuO₃ and a bismuth borate.", "electronic_dielectric_constant": 4.42, "static_dielectric_constant": 20.3, "mean_born_charges_e": {"Hf": 5.19, "O": -2.47, "Si": 3.87, "Ta": 6.0, "Zr": 5.18}}, "run_times": ["r²SCAN+rVV10 relaxation, perturbation theory with a field and Allen–Feldman sums in our DFT code (102 atoms): 621 s on 16 vCPUs (AMD EPYC)."]}